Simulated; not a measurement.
{"formula": "MnInO3", "space_group": "P6_3cm", "property": "phonon spectrum", "method": {"name": "harmonic phonons by finite displacements in r²SCAN+U", "program": "The DFT code for the forces and phonopy 4.13 for the interpolation, with our own scripts for the force constants and sums", "known_error": "In our tests of r²SCAN on magnetic insulators, mostly with a U, the highest optical frequency at Γ, without any longitudinal shift, was typically 1% from the measured one and at worst 35% (17 crystals), and the entropy, which lacks the spins' part, up to 22% too low (4)."}, "notes": ["The force constants are from frozen waves at 6 distinct wavevectors, on a superlattice that is at least 11 Å across.", "Its magnetic state has less symmetry than its space group, as has any distortion that comes with it, which can split modes, and where it makes two kinds of one named point, the softer is listed.", "The LO–TO splitting is from Born charges and ε∞ found by perturbation theory with PBEsol+U, on the crystal as relaxed in PBEsol+U, with a U of 3.9 eV on Mn, so the longitudinal modes and the highest frequency are less sure than the rest.", "The sums over the modes are given whether or not the crystal survives to each temperature, and leave out anharmonicity, thermal expansion and the spins' part.", "The forces are those of its calculated ferrimagnetic order at 0 K.", "An instability between the calculated wavevectors could be missed, as could a weak one to a uniform strain.", "The Debye temperature is that of a Debye spectrum with the same mean frequency, and can lie far from the usual one, which rests on the sound waves.", "The dispersion's lines are in the reciprocal axes of the conventional cell, and run from Γ up to the wave that doubles the primitive cell. A point with * is interpolated, which is least sure for the lowest branches, and can make a real mode imaginary. At ζ = 0 the longitudinal modes have their shift for that direction. The moments make some equivalent directions unlike. Each line is only one of those, and its indices don't say which.", "The remaining notes are on the crystal's structure and ground state.", "In our tests on oxides, the gap in r²SCAN with a U missed measured ones by 0.5 eV on average, and was about as often too wide as too narrow.", "r²SCAN+U can choose the wrong magnetic order, or give one to a crystal that really has none."], "caution": "The crystal's structure or ground state is in some doubt; see the notes after the results.", "values": {"has_imaginary_modes": false, "highest_frequency_cm-1": 732, "optical_frequencies_at_gamma_cm-1": [39, 84, 89, 89, 104, 115, 134, 135, 149, 149, 149, 151, 162, 162, 176, 178, 178, 184, 184, 189, 201, 205, 206, 210, 210, 219, 234, 242, 257, 268, 269, 279, 280, 285, 293, 293, 301, 320, 322, 330, 332, 357, 358, 368, 368, 384, 384, 385, 386, 397, 397, 403, 404, 406, 409, 410, 418, 418, 420, 435, 444, 449, 456, 464, 486, 497, 497, 505, 507, 508, 509, 514, 521, 522, 530, 547, 589, 590, 593, 595, 619, 621, 635, 638, 655, 669, 731], "frequencies_at_zone_boundary_cm-1": {"A": [56, 56, 56, 56, 67, 67, 99, 99, 113, 113, 142, 142, 143, 143, 153, 153, 153, 153, 183, 183, 184, 184, 205, 205, 205, 205, 222, 222, 229, 229, 248, 248, 278, 278, 280, 280, 290, 290, 299, 299, 324, 324, 326, 326, 361, 361, 362, 362, 386, 386, 386, 386, 400, 400, 402, 402, 413, 413, 413, 413, 413, 413, 439, 439, 454, 454, 496, 496, 504, 504, 507, 507, 508, 508, 511, 511, 519, 519, 593, 593, 594, 594, 620, 620, 636, 636, 661, 661, 726, 726], "M": [78, 84, 90, 91, 95, 103, 109, 113, 118, 120, 124, 127, 129, 133, 137, 140, 145, 171, 171, 176, 176, 178, 189, 191, 199, 210, 227, 229, 239, 242, 247, 248, 259, 261, 286, 288, 310, 312, 314, 314, 323, 327, 332, 354, 367, 367, 370, 374, 384, 385, 390, 391, 406, 410, 418, 423, 426, 426, 436, 443, 446, 447, 451, 456, 460, 460, 463, 466, 467, 475, 481, 484, 484, 492, 511, 535, 539, 553, 563, 567, 581, 617, 621, 629, 634, 638, 650, 653, 667, 668], "L": [87, 87, 89, 89, 101, 101, 103, 103, 112, 112, 114, 114, 141, 141, 156, 156, 157, 157, 165, 165, 169, 169, 205, 205, 217, 217, 220, 220, 229, 229, 243, 243, 262, 262, 285, 285, 316, 316, 319, 319, 321, 321, 344, 344, 367, 367, 370, 370, 383, 383, 389, 389, 415, 415, 421, 421, 423, 423, 441, 441, 447, 447, 448, 448, 463, 463, 466, 466, 472, 472, 480, 480, 496, 496, 507, 507, 527, 527, 599, 599, 612, 612, 619, 619, 636, 636, 655, 655, 655, 655]}, "dispersion_cm-1": {"(ζ, 0, 0)": {"ζ = 0": [0, 0, 0, 39, 84, 89, 89, 104, 115, 134, 135, 149, 149, 149, 151, 162, 164, 176, 178, 178, 184, 184, 189, 201, 205, 206, 210, 210, 219, 234, 242, 257, 268, 269, 280, 280, 285, 293, 294, 301, 322, 330, 333, 357, 358, 360, 368, 377, 384, 384, 385, 386, 397, 403, 404, 406, 409, 409, 418, 418, 420, 435, 444, 449, 456, 464, 486, 497, 497, 505, 507, 509, 509, 514, 521, 522, 530, 547, 558, 589, 590, 593, 597, 619, 621, 635, 638, 655, 669, 731], "ζ = 1/4*": [47, 57, 63, 87, 92, 99, 101, 106, 110, 126, 130, 134, 137, 137, 145, 154, 159, 164, 170, 182, 185, 186, 193, 194, 198, 207, 212, 220, 222, 231, 235, 250, 275, 280, 283, 284, 291, 300, 303, 313, 338, 341, 346, 346, 364, 365, 369, 373, 380, 380, 387, 394, 395, 397, 398, 407, 412, 425, 429, 433, 435, 439, 449, 454, 455, 466, 471, 477, 490, 490, 496, 496, 499, 507, 509, 534, 539, 551, 559, 572, 581, 611, 620, 622, 624, 638, 642, 645, 663, 709], "ζ = 1/2": [78, 84, 88, 91, 100, 100, 108, 112, 118, 120, 123, 126, 129, 134, 139, 140, 143, 171, 173, 175, 176, 178, 189, 191, 199, 209, 228, 229, 240, 243, 245, 246, 259, 262, 286, 289, 310, 312, 313, 314, 322, 327, 332, 354, 368, 370, 371, 373, 383, 386, 388, 390, 403, 412, 417, 425, 426, 426, 435, 445, 446, 447, 448, 456, 461, 461, 461, 466, 466, 476, 481, 484, 484, 494, 510, 536, 537, 556, 562, 564, 582, 619, 624, 624, 631, 642, 649, 654, 666, 668]}, "(ζ, ζ, 0)": {"ζ = 0": [0, 0, 0, 39, 84, 89, 89, 104, 115, 134, 135, 149, 149, 149, 151, 162, 164, 176, 178, 178, 184, 184, 189, 201, 205, 206, 210, 210, 219, 234, 242, 257, 268, 269, 280, 280, 285, 293, 294, 301, 322, 330, 333, 357, 358, 360, 368, 377, 384, 384, 385, 386, 397, 403, 404, 406, 409, 409, 418, 418, 420, 435, 444, 449, 456, 464, 486, 497, 497, 505, 507, 509, 509, 514, 521, 522, 530, 547, 558, 589, 590, 593, 597, 619, 621, 635, 638, 655, 669, 731], "ζ = 1/3*": [78, 83, 85, 92, 95, 98, 100, 115, 119, 123, 127, 127, 133, 135, 138, 139, 140, 151, 171, 173, 173, 195, 195, 199, 203, 203, 221, 239, 241, 242, 259, 260, 264, 268, 269, 281, 306, 309, 310, 324, 325, 331, 334, 336, 336, 359, 360, 367, 400, 404, 407, 411, 411, 412, 423, 423, 425, 429, 431, 440, 444, 449, 450, 452, 456, 462, 463, 466, 467, 468, 477, 477, 491, 496, 504, 537, 544, 550, 563, 567, 570, 621, 626, 634, 643, 644, 650, 655, 655, 657], "ζ = 1/2": [78, 84, 90, 91, 95, 103, 109, 113, 118, 120, 124, 127, 129, 133, 137, 140, 145, 171, 171, 176, 176, 178, 189, 191, 199, 210, 227, 229, 239, 242, 247, 248, 259, 261, 286, 288, 310, 312, 314, 314, 323, 327, 332, 354, 367, 367, 370, 374, 384, 385, 390, 391, 406, 410, 418, 423, 426, 426, 436, 443, 446, 447, 451, 456, 460, 460, 463, 466, 467, 475, 481, 484, 484, 492, 511, 535, 539, 553, 563, 567, 581, 617, 621, 629, 634, 638, 650, 653, 667, 668]}, "(0, 0, ζ)": {"ζ = 0": [0, 0, 0, 39, 84, 89, 89, 104, 119, 134, 135, 149, 149, 149, 151, 162, 162, 176, 178, 178, 184, 184, 189, 205, 206, 210, 210, 219, 224, 242, 242, 257, 268, 269, 279, 280, 285, 293, 298, 301, 320, 322, 330, 333, 357, 358, 368, 368, 384, 384, 385, 386, 397, 397, 403, 404, 406, 409, 410, 418, 418, 421, 435, 444, 449, 458, 486, 497, 497, 501, 505, 507, 509, 509, 514, 521, 522, 530, 589, 590, 593, 595, 619, 621, 635, 638, 655, 668, 693, 731], "ζ = 1/4*": [29, 29, 49, 52, 78, 78, 80, 105, 116, 140, 140, 145, 146, 146, 147, 148, 159, 159, 180, 180, 184, 185, 205, 205, 208, 208, 209, 221, 225, 237, 243, 254, 272, 273, 280, 281, 287, 292, 298, 300, 321, 323, 328, 331, 358, 359, 366, 366, 384, 384, 386, 386, 398, 399, 402, 404, 408, 410, 411, 416, 417, 418, 436, 443, 450, 457, 489, 498, 500, 502, 506, 506, 508, 510, 511, 518, 519, 527, 590, 592, 593, 595, 619, 621, 635, 637, 656, 664, 706, 732], "ζ = 1/2": [56, 56, 56, 56, 67, 67, 99, 99, 113, 113, 142, 142, 143, 143, 153, 153, 153, 153, 183, 183, 184, 184, 205, 205, 205, 205, 222, 222, 229, 229, 248, 248, 278, 278, 280, 280, 290, 290, 299, 299, 324, 324, 326, 326, 361, 361, 362, 362, 386, 386, 386, 386, 400, 400, 402, 402, 413, 413, 413, 413, 413, 413, 439, 439, 454, 454, 496, 496, 504, 504, 507, 507, 508, 508, 511, 511, 519, 519, 593, 593, 594, 594, 620, 620, 636, 636, 661, 661, 726, 726]}}, "density_of_states": {"bin_width_cm-1": 40, "percent_of_modes": [0, 2, 9, 8, 8, 7, 5, 6, 6, 8, 10, 10, 7, 3, 3, 6, 4, 1, 0]}, "mean_frequency_cm-1": 347, "mean_frequency_by_element_cm-1": {"Mn": 264, "In": 165, "O": 435}, "debye_temperature_of_the_mean_frequency_K": 666, "widest_gap_cm-1": 0, "zero_point_energy_meV_per_atom": 64.6, "vibrational_free_energy_meV_per_atom": {"50 K": 64, "100 K": 63, "200 K": 54, "298 K": 38, "600 K": -48, "1000 K": -217}, "vibrational_entropy_J_per_K_mol_atoms": {"50 K": 1.1, "100 K": 4.5, "200 K": 12.3, "298 K": 19.2, "600 K": 34.3, "1000 K": 46.5}, "isochoric_heat_capacity_J_per_K_mol_atoms": {"50 K": 2.7, "100 K": 7.5, "200 K": 15.3, "298 K": 19.4, "600 K": 23.3, "1000 K": 24.3}, "isochoric_specific_heat_at_298_K_J_per_g_K": 0.444, "mean_on_site_force_constant_N_per_m": {"Mn": 287, "In": 233, "O": 197}, "rms_displacement_along_one_axis_at_298_K_Å": {"Mn": 0.069, "In": 0.068, "O": 0.077}, "rms_displacement_along_one_axis_at_0_K_Å": {"Mn": 0.039, "In": 0.033, "O": 0.054}, "rms_displacement_by_axis_at_298_K_Å": {"Mn": {"c": 0.056, "perpendicular to c": 0.074}, "In": {"c": 0.081, "perpendicular to c": 0.061}, "O": {"c": 0.077, "perpendicular to c": 0.078}}}, "measured": ["The measured highest Raman-active phonon that isn't an LO mode is 680 cm⁻¹, at 10 K, by Raman spectroscopy, on a single crystal (Meier et al., arXiv:1912.04942, 2019).", "A measured frequency includes anharmonicity, which a harmonic one leaves out, and a mode that the measurement doesn't see can lie higher.", "Measured: highest zone-centre phonon 680 cm⁻¹ (hexagonal ferroelectric P6_3cm, 10 K, polarised Raman spectroscopy)."], "structure": {"cell": {"a": 5.912, "c": 11.479}, "sites": [["Mn", "6c", 0.3347, 0, 0], ["In", "2a", 0, 0, 0.2281], ["In", "4b", "1/3", "2/3", 0.2633], ["O", "2a", 0, 0, 0.0259], ["O", "4b", "1/3", "2/3", 0.4832], ["O", "6c", 0.3098, 0, 0.8348], ["O", "6c", 0.3589, 0, 0.1646]], "relaxed_in": "r²SCAN+U (U = 1.7 eV on Mn)", "starting_structure": "a calculated one from the Materials Project"}, "ground_state": {"method": "r²SCAN+U", "program": "dft", "energy_above_hull_meV_per_atom": 0, "magnetic_order": "ferrimagnetic", "kind_of_order_is_decided_in_this_method": false}, "notes_on_the_results": {"notes": ["The optical frequencies at Γ are without the shift of the longitudinal modes, which takes none above the highest.", "The zone's boundary is listed only where a wave doubles the cell. The softest mode there has 60% of its kinetic energy on In, 20% on Mn and 20% on O, and moves the atoms mostly perpendicular to c.", "The spectrum has no gap wider than 6 cm⁻¹.", "The remaining notes are on the crystal's structure and ground state.", "The magnetic order is undecided, since the lowest states are too close to rank with confidence."]}, "run_times": {"this_property": ["r²SCAN+U single point, 216 runs (spin-polarised): from 24 s (30 atoms, 64 k-points) to 2.3 min (60 atoms, 32 k-points) on 16 vCPUs, summing to 4.5 h.", "PBEsol+U single point, 2 runs (30 atoms, 32 k-points, spin-polarised): 34 s each on 4 vCPUs (AMD EPYC).", "PBEsol+U single point (30 atoms, 120 k-points, spin-polarised): 31 s on 16 vCPUs (AMD EPYC).", "PBEsol+U search for the lowest filling of the orbitals (30 atoms, 12 k-points, spin-polarised, light settings): 26 s on 4 vCPUs (AMD EPYC).", "PBEsol+U relaxation (30 atoms, 32 k-points, spin-polarised, 5 steps): 19 s on 16 vCPUs (AMD EPYC).", "PBEsol+U single point with band energies, 2 runs (30 atoms, 120 k-points, spin-polarised): 34 s (bands at 15 k-points) and 45 s (bands at 51 k-points) on 16 vCPUs (AMD EPYC).", "PBEsol+U DFPT permittivity and Born charges with their ground state (30 atoms, 81 k-points, further k-points of its own for the field's response, spin-polarised): 3.3 min on 16 vCPUs (AMD EPYC).", "phonopy, phonon spectrum and thermal properties from given force constants (30 atoms): 7 s on 4 vCPUs (AMD EPYC).", "phonopy, phonon density of states from given force constants (30 atoms): 3 s on 4 vCPUs (AMD EPYC).", "phonopy, phonon dispersion from given force constants (30 atoms): 2 s on 4 vCPUs (AMD EPYC).", "Together these used 74 vCPU-hours."]}}